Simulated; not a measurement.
{"formula": "Ta4IrC2", "space_group": "Cmcm", "property": "Mössbauer parameters", "of": {"nucleus": "193Ir"}, "method": {"name": "r²SCAN", "program": "dft", "known_error": "These runs use's own PAW data, which differ from the ground state's."}, "notes": ["Spin–orbit coupling is left out, which can move the gradients at and beside Ta and Ir. In our tests it moved some heavy elements' by next to nothing, and Bi's in Bi₂Se₃ by over half."], "values": {"sites": {"Ir": {"isomer_shift_mm_per_s": 1.91, "quadrupole_splitting_mm_per_s": 4.93, "Vzz_1e21_V_per_m2": 31.1, "asymmetry": 0.41, "Vzz_axis": "along a"}}}, "structure": {"cell": {"a": 3.169, "b": 10.823, "c": 11.343}, "sites": [["Ta", "4a", 0, 0, 0], ["Ta", "4c", 0, 0.4149, 0.25], ["Ta", "8f", 0, 0.2654, 0.6064], ["Ir", "4c", 0, 0.1056, 0.25], ["C", "8f", 0, 0.3659, 0.0608]], "relaxed_in": "r²SCAN", "starting_structure": "a calculated one from the Alexandria database"}, "ground_state": {"method": "r²SCAN", "program": "dft", "energy_above_hull_meV_per_atom": 62, "magnetic_order": "none"}, "notes_on_the_results": {"notes": ["The parameters are for atoms at rest. Velocities are for the γ ray of 73 keV. The splitting has the sign of eQVzz, for the ground level's tabulated quadrupole moment Q of +751 mb (Stone, IAEA, INDC(NDS)-0833, 2021).", "By Löwdin's projections in the DFT code, Ir's d orbitals hold 7.90 electrons, and dxy + dx²−y² − (dxz + dyz)/2 − dz² is +0.05, with z along the axis of Vzz. These counts move charge from anions to cations, so they compare only between sites with like neighbours, and to about 0.03 electron. A positive imbalance makes Vzz more positive, but uneven p orbitals, which aren't counted, often outweigh it.", "The isomer shift is against Ir metal, from the density at the nucleus by a straight line that is fitted to the measured shifts of 7 sites. So few sites make the known error itself unsure, and five of them are complex ions, which we calculated in salts of our own choice."]}, "run_times": {"this_property": ["r²SCAN single point with electric field gradients (14 atoms, 960 k-points): 3.5 min on 4 vCPUs (Intel Xeon).", "r²SCAN single point with electric field gradients on a coarser k-mesh as a check (14 atoms, 576 k-points): 3.0 min on 4 vCPUs (Intel Xeon).", "r²SCAN single point (14 atoms, 576 k-points): 24 s on 16 vCPUs (Intel Xeon).", "Together these used 33 vCPU-minutes."]}}